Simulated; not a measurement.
{"material": "amorphous SiO₂/largely crystalline HfO₂ with an oxide layer of 75% Ca and 25% Mg", "family": "dipole layers between amorphous silica and largely crystalline hafnia", "design": {"dopant": "Ca", "codopant": "Mg", "share": 25}, "added_cations_1e14_per_cm2": {"Ca": 5.44, "Mg": 1.81}, "method": "Learned potentials made this structure. NEP89 quenched the two films, and PET-MAD relaxed them, and then, with every mass set to 25 u, melted the middle of the stack at 5000 K, held it at 3200 K for 4.5 ps, cooled it to 1400 K in 9 ps and then to 100 K, and relaxed it. r²SCAN at 500 eV (PAW, Γ point, dipole correction) then relaxed it for up to 12 steps, towards 0.12 eV/Å. Atoms tagged 0 stayed where the potentials put them, and those tagged 2 moved as one body. The undoped stacks' and crystalline oxides' values were calculated beforehand in the DFT code, with the same PAW files. A threshold shift is the vacuum step of a blank, which is the same stack with a layer of HfO₂, less this stack's.", "check_against_measurements": "This method missed its check: for six elements, differences between mean shifts were 0.32 V off, where 0.25 was allowed and predicting no change gives 0.44. That supports a large change's direction, and not its size. The other quantities are unchecked. No measured shift was compared for Ca.", "limits": "There is no silicon channel, gate metal or fixed charge, and the layer was put at the interface by hand. The potentials have no explicit long-range electrostatics. PET-MAD's energies favour large dipoles more than r²SCAN's do, so it probably exaggerates differences between layers. The slab's free faces can set its gap. The melt's height is fixed by an assumed volume for each oxide, which the added thickness mostly repeats.", "note": "This is one small glass. Its step scatters from glass to glass by 0.6 to 1.2 V, depending on the layer, so only the mean of many is a prediction. A state's shares are as the DFT code divides it among the atoms, and another division would give other shares.", "zero_of_the_shifts": "The blank only adds HfO₂ to HfO₂, which should shift nothing, yet its vacuum step lies 0.26 ± 0.05 V from that of the stack with no layer, for an unknown cause. So the zero of these shifts is unsure by about that much, and those from the blank were mostly more negative than the measured ones.", "threshold_shift_of_all_cells_V": {"mean": -0.756, "standard_error": 0.079, "cells": 127, "mean_from_the_stack_with_no_layer": -0.495}, "r2SCAN": {"vacuum_step_hafnia_less_silica_eV": -0.632, "slab_gap_eV": 4.406, "highest_filled_state_shares": {"O": 0.93, "Si": 0.0, "Hf": 0.05, "Ca": 0.01, "Mg": 0.01}, "lowest_empty_state_shares": {"O": 0.39, "Si": 0.0, "Hf": 0.6, "Ca": 0.0, "Mg": 0.0}, "threshold_shift_V": -0.99, "largest_force_left_eV_per_angstrom": 0.115, "dopants": {"Ca": {"effective_coordination_number": 4.89, "oxygen_bond_angstrom": 2.339, "share_of_its_oxygens_on_Si": 0.6, "share_of_its_oxygens_on_Hf": 0.44}, "Mg": {"effective_coordination_number": 4.1, "oxygen_bond_angstrom": 1.988, "share_of_its_oxygens_on_Si": 0.75, "share_of_its_oxygens_on_Hf": 0.25}}, "Si_O_Si_bridges": 43, "oxygens_on_one_Si": 10, "O_O_bonds": 0}, "structure_from_the_learned_potentials": {"cell_angstrom": [10.5, 10.5, 28.0], "elements": "O Si O Si O O O Si Si Si Si O O O O O O O Si O O O O O O O O Si Si O O O Si Si Si Si O O O O O Si O Si Si O O Si O O O Si Si Si O O Si O O O O O O O O O O Si Si O O Si O O O O Hf O Hf O Hf O O O O O O O Hf O O O O Hf O Hf Hf Hf Hf Hf O O O O O O O O Hf Hf O O O O O O O O Hf Hf O O Hf O Hf O O Hf O Hf O Hf O O Hf O Hf O Hf Hf O Hf O O O O Ca O Ca Ca Mg Ca Mg Ca O O O Ca O O", "tags": "1110001101110111100011001101110100101100111100011110000000010000010000011221121111111212211212212211222212111121112221121222222221121121221211221111111111111111", "positions_angstrom": [[9.33, 10.036, 12.254], [2.987, 2.348, 12.157], [7.061, 2.807, 9.944], [8.991, 2.382, 6.331], [5.299, 9.043, 7.23], [9.316, 6.219, 5.245], [4.135, 1.659, 13.039], [0.74, 2.813, 13.992], [4.609, 7.704, 7.813], [1.983, 5.141, 12.826], [7.878, 3.939, 10.819], [2.016, 10.092, 10.298], [9.418, 9.768, 7.592], [3.514, 9.402, 12.506], [7.393, 5.358, 10.006], [0.931, 4.409, 13.836], [3.997, 5.324, 9.72], [3.86, 3.095, 8.118], [1.38, 1.75, 6.69], [6.755, 5.609, 5.237], [1.483, 2.035, 12.74], [4.91, 7.7, 9.402], [10.026, 8.776, 5.244], [5.055, 3.831, 5.978], [1.01, 5.438, 11.532], [8.347, 0.684, 10.19], [8.08, 2.36, 7.685], [4.17, 6.727, 10.559], [9.937, 8.633, 11.577], [2.82, 6.268, 13.551], [10.437, 7.407, 7.443], [7.372, 4.123, 12.31], [5.292, 5.45, 5.911], [2.692, 6.386, 6.262], [2.628, 0.836, 9.448], [8.342, 5.941, 8.871], [5.228, 6.588, 11.745], [9.907, 5.8, 9.389], [0.071, 2.704, 6.603], [8.96, 0.892, 5.626], [1.641, 4.159, 9.421], [2.38, 8.965, 11.462], [8.82, 7.549, 11.961], [7.918, 0.207, 11.721], [9.948, 10.167, 6.094], [8.339, 5.241, 7.43], [8.464, 3.611, 5.412], [7.558, 1.538, 9.035], [6.71, 9.581, 11.766], [7.357, 1.238, 12.78], [3.147, 3.994, 12.354], [4.161, 2.634, 6.596], [5.199, 0.071, 7.745], [8.218, 5.172, 5.811], [0.951, 0.298, 6.092], [2.693, 2.35, 5.924], [10.4, 7.28, 5.812], [2.547, 5.174, 7.355], [3.906, 0.121, 8.723], [10.097, 8.735, 9.929], [8.208, 7.57, 8.711], [5.4, 6.366, 7.278], [3.919, 6.022, 5.228], [6.625, 0.3, 8.453], [1.715, 1.569, 8.253], [3.057, 1.94, 10.571], [4.995, 1.237, 6.619], [9.597, 8.398, 8.442], [3.162, 4.442, 8.683], [3.12, 7.67, 7.156], [1.366, 6.71, 5.41], [0.327, 4.743, 10.235], [5.299, 4.5, 17.038], [1.76, 9.729, 22.768], [1.761, 6.231, 22.772], [0.106, 4.604, 17.094], [4.161, 4.598, 18.694], [1.758, 2.729, 22.769], [6.621, 9.821, 16.441], [0.081, 6.21, 19.144], [4.226, 0.808, 18.681], [2.878, 6.276, 19.1], [2.546, 4.25, 17.565], [5.442, 6.203, 19.025], [5.406, 9.776, 14.767], [4.165, 4.481, 20.759], [8.105, 9.117, 15.369], [9.415, 4.487, 20.758], [2.911, 7.98, 22.344], [5.382, 9.708, 19.138], [0.055, 9.82, 19.136], [9.418, 7.979, 20.759], [3.022, 7.376, 16.866], [2.908, 0.98, 22.341], [6.686, 0.982, 20.955], [1.529, 6.181, 17.638], [0.325, 9.729, 21.239], [5.576, 6.231, 21.243], [4.213, 7.915, 18.535], [9.361, 8.063, 18.655], [9.412, 0.986, 20.756], [1.44, 4.481, 20.954], [9.451, 9.733, 22.707], [9.449, 2.734, 22.708], [8.173, 6.494, 18.211], [9.453, 6.231, 22.714], [2.097, 9.873, 15.551], [0.374, 7.997, 17.266], [1.421, 9.825, 17.368], [9.142, 4.521, 18.487], [6.69, 4.482, 20.953], [1.611, 2.409, 15.312], [0.073, 2.739, 19.022], [8.114, 9.606, 18.251], [4.161, 0.981, 20.758], [7.012, 6.231, 22.772], [4.202, 9.732, 22.716], [2.556, 1.37, 17.687], [6.649, 2.771, 16.845], [8.157, 0.982, 22.34], [2.955, 9.554, 18.606], [4.202, 6.228, 22.712], [8.161, 7.98, 22.343], [1.445, 7.98, 20.953], [2.908, 4.479, 22.343], [7.009, 2.733, 22.77], [6.692, 7.98, 20.954], [5.572, 2.732, 21.242], [7.011, 9.73, 22.769], [9.064, 0.939, 18.494], [0.007, 0.886, 17.031], [5.573, 9.73, 21.243], [8.027, 2.704, 18.64], [5.761, 8.036, 17.115], [0.322, 2.731, 21.24], [7.874, 4.452, 16.867], [8.159, 4.482, 22.342], [1.436, 0.98, 20.952], [1.163, 2.78, 17.263], [0.324, 6.232, 21.243], [5.038, 2.724, 19.076], [6.569, 6.081, 16.87], [4.167, 7.986, 20.761], [4.199, 2.73, 22.711], [9.715, 2.366, 14.162], [6.402, 6.31, 14.928], [5.387, 4.827, 13.465], [9.533, 3.737, 10.663], [7.297, 7.97, 13.729], [3.588, 1.07, 15.243], [7.867, 2.832, 13.695], [3.4, 8.174, 14.627], [5.251, 0.018, 12.872], [9.552, 0.243, 14.926], [6.408, 3.058, 14.947], [7.873, 1.09, 16.604], [0.943, 8.597, 12.179], [6.904, 7.707, 10.669], [2.795, 7.534, 10.753], [5.273, 1.028, 16.953]]}, "structure_after_r2SCAN": {"cell_angstrom": [10.5, 10.5, 28.0], "elements": "O Si O Si O O O Si Si Si Si O O O O O O O Si O O O O O O O O Si Si O O O Si Si Si Si O O O O O Si O Si Si O O Si O O O Si Si Si O O Si O O O O O O O O O O Si Si O O Si O O O O Hf O Hf O Hf O O O O O O O Hf O O O O Hf O Hf Hf Hf Hf Hf O O O O O O O O Hf Hf O O O O O O O O Hf Hf O O Hf O Hf O O Hf O Hf O Hf O O Hf O Hf O Hf Hf O Hf O O O O Ca O Ca Ca Mg Ca Mg Ca O O O Ca O O", "tags": "1110001101110111100011001101110100101100111100011110000000010000010000011221121111111212211212212211222212111121112221121222222221121121221211221111111111111111", "positions_angstrom": [[9.251, 9.996, 12.216], [2.859, 2.336, 12.04], [6.981, 2.807, 9.902], [8.991, 2.382, 6.331], [5.299, 9.043, 7.23], [9.316, 6.219, 5.245], [3.965, 1.601, 12.925], [0.569, 2.806, 13.773], [4.609, 7.704, 7.813], [1.909, 5.115, 12.74], [7.808, 3.938, 10.771], [1.939, 10.065, 10.217], [9.418, 9.768, 7.592], [3.457, 9.356, 12.354], [7.348, 5.359, 9.961], [0.848, 4.404, 13.746], [3.995, 5.322, 9.717], [3.86, 3.095, 8.118], [1.38, 1.75, 6.69], [6.755, 5.609, 5.237], [1.295, 2.09, 12.475], [4.86, 7.715, 9.399], [10.026, 8.776, 5.244], [5.055, 3.831, 5.978], [0.935, 5.451, 11.473], [8.362, 0.743, 10.177], [8.08, 2.36, 7.685], [4.107, 6.74, 10.544], [9.872, 8.594, 11.557], [2.805, 6.213, 13.426], [10.437, 7.407, 7.443], [7.255, 4.118, 12.239], [5.292, 5.45, 5.911], [2.692, 6.386, 6.262], [2.602, 0.805, 9.412], [8.342, 5.941, 8.871], [5.168, 6.638, 11.726], [9.898, 5.804, 9.363], [0.071, 2.704, 6.603], [8.96, 0.892, 5.626], [1.62, 4.15, 9.398], [2.29, 8.925, 11.363], [8.74, 7.519, 11.896], [7.863, 0.2, 11.657], [9.948, 10.167, 6.094], [8.339, 5.241, 7.43], [8.464, 3.611, 5.412], [7.54, 1.551, 9.021], [6.636, 9.614, 11.583], [7.322, 1.167, 12.79], [3.05, 3.965, 12.252], [4.161, 2.634, 6.596], [5.199, 0.071, 7.745], [8.218, 5.172, 5.811], [0.951, 0.298, 6.092], [2.693, 2.35, 5.924], [10.4, 7.28, 5.812], [2.547, 5.174, 7.355], [3.906, 0.121, 8.723], [10.083, 8.741, 9.921], [8.208, 7.57, 8.711], [5.4, 6.366, 7.278], [3.919, 6.022, 5.228], [6.625, 0.3, 8.453], [1.715, 1.569, 8.253], [3.041, 1.931, 10.482], [4.995, 1.237, 6.619], [9.597, 8.398, 8.442], [3.162, 4.442, 8.683], [3.12, 7.67, 7.156], [1.366, 6.71, 5.41], [0.288, 4.718, 10.188], [4.978, 4.451, 16.727], [1.48, 9.644, 22.444], [1.482, 6.146, 22.449], [-0.193, 4.495, 16.775], [3.857, 4.516, 18.379], [1.479, 2.643, 22.445], [6.385, 9.74, 16.275], [-0.191, 6.124, 18.817], [3.929, 0.712, 18.384], [2.582, 6.19, 18.793], [2.245, 4.155, 17.27], [5.154, 6.113, 18.717], [5.271, 9.654, 14.536], [3.886, 4.396, 20.435], [7.897, 9.031, 15.236], [9.135, 4.402, 20.434], [2.631, 7.894, 22.02], [5.102, 9.623, 18.812], [-0.208, 9.741, 18.816], [9.139, 7.894, 20.436], [2.748, 7.277, 16.576], [2.628, 0.894, 22.017], [6.406, 0.896, 20.632], [1.248, 6.084, 17.32], [0.045, 9.644, 20.915], [5.296, 6.146, 20.919], [3.911, 7.831, 18.235], [9.103, 7.991, 18.338], [9.132, 0.9, 20.432], [1.16, 4.396, 20.63], [9.172, 9.648, 22.383], [9.17, 2.648, 22.385], [7.906, 6.422, 17.94], [9.173, 6.146, 22.391], [1.944, 9.783, 15.292], [0.106, 7.916, 16.946], [1.146, 9.746, 17.047], [8.872, 4.442, 18.197], [6.41, 4.397, 20.629], [1.431, 2.282, 15.045], [-0.207, 2.635, 18.712], [7.836, 9.534, 18.02], [3.882, 0.895, 20.435], [6.733, 6.145, 22.448], [3.923, 9.647, 22.393], [2.266, 1.296, 17.416], [6.318, 2.692, 16.684], [7.877, 0.896, 22.017], [2.67, 9.471, 18.294], [3.923, 6.143, 22.388], [7.882, 7.895, 22.019], [1.165, 7.895, 20.629], [2.628, 4.393, 22.019], [6.729, 2.648, 22.446], [6.413, 7.894, 20.631], [5.292, 2.647, 20.919], [6.731, 9.644, 22.446], [8.802, 0.873, 18.214], [-0.27, 0.803, 16.709], [5.293, 9.644, 20.92], [7.748, 2.627, 18.4], [5.459, 7.95, 16.841], [0.043, 2.646, 20.916], [7.566, 4.36, 16.634], [7.88, 4.396, 22.018], [1.157, 0.895, 20.628], [0.876, 2.687, 16.962], [0.045, 6.147, 20.919], [4.799, 2.647, 18.719], [6.288, 6.003, 16.666], [3.888, 7.901, 20.438], [3.919, 2.645, 22.387], [9.537, 2.427, 13.966], [6.184, 6.248, 14.733], [5.172, 4.764, 13.381], [9.463, 3.733, 10.599], [7.075, 7.902, 13.61], [3.367, 0.991, 15.03], [7.659, 2.855, 13.643], [3.342, 8.125, 14.471], [5.136, -0.016, 12.718], [9.184, 0.266, 14.659], [6.102, 2.982, 14.775], [7.592, 1.038, 16.378], [0.885, 8.564, 12.137], [6.85, 7.688, 10.603], [2.691, 7.491, 10.646], [5.0, 0.915, 16.682]]}, "run_times": ["melt and quench of 2 cells with the learned potential PET-MAD, 64 runs (160 atoms): 1,933 to 5,438 s each on 4 vCPUs (AMD EPYC, Intel Xeon).", "r²SCAN relaxation, 127 runs (160 atoms): 93 to 488 s each on 16 vCPUs (AMD EPYC, Intel Xeon).", "HSE06 single point, 4 runs (160 atoms): 426 to 916 s each on 16 vCPUs (AMD EPYC, Intel Xeon)."]}